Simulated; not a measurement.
{"material": "amorphous Si₇₆H₂₄ at 2.240 g/cm³", "family": "covalent amorphous films", "design": {"base": "Si", "second": "H", "second_percent": 24, "third": null, "third_percent": 0, "fourth": null, "fourth_percent": 0, "packing": 101}, "nominal_atomic_percent": {"H": 24.0, "Si": 76.0}, "method": "One cell of this glass, which learned potentials quenched from the melt and DFT then relaxed. One cell's values scatter about the glass's. Springs hindered gas molecules from forming while it was hot, and where there is Si they also hinder any O from bonding to C or H. The density is an input. So fast a quench leaves far more dangling bonds than a real film has, and the composition may really crystallise or unmix. VASP then calculated the cells in r²SCAN+rVV10 at one k-point, without spin. A cell counts as relaxed if no force is over 0.15 eV/Å. A learned potential proposes how the ions follow a strain or a field, and directions in which it slides are pinned. That can leave one cell's modulus a fifth too high. The moduli are Voigt's averages, an upper bound. Neighbours are counted within 0.4 Å of the sum of their covalent radii but not across four-membered rings, and their means are over the atoms other than hydrogen. The mean bond length averages each kind of bond's median, and leaves out bonds to hydrogen. The formation energy is from the elements' crystals and molecules, whose runs had their own cutoff and k-meshes, with no correction. The electrons' responses are plain r²SCAN's. The spectrum is of independent electrons on a finer mesh, with the empty bands raised by HSE06's shift. The index is at 633 nm, from ε∞ in a finite field, with that spectrum's dispersion. A defect's absorption can pull a cell's index below √ε∞.", "check_against_measurements": {"summary": "Against measurements on deposited films, at their measured densities, this method's mean error, and its root-mean-square error in a change, were: Young's modulus 15% high and 31% (9 cases, and 4 with no value); index 31% high and 76% (10 cases, and 7 with no value); dielectric constant κ 4% low and 23% (13 cases, and 1 with no value). Over amorphous materials of all sorts, they were 1% high and 2% for 50 bond lengths, and 1% high and 13% for 53 coordination numbers. The index did no better than predicting no change. No formation energy or thermal conductivity was compared.", "properties": {"Young's modulus": {"bar": "missed, with an error in a change of 31%, against a bar of 22% and 143% for predicting no change", "least_change_taken_as_resolved": "37%"}, "dielectric constant κ": {"bar": "missed, with an error in a change of 23%, against a bar of 15% and 40% for predicting no change", "least_change_taken_as_resolved": "27%"}, "mean bond length": {"bar": "missed, with an error in a change of 2.7% among films, against a bar of 2% and 22% for predicting no change", "least_change_taken_as_resolved": "4%"}, "mean coordination number": {"bar": "missed, with an error in a change of 13% (15% among films), against a bar of 10% and 69% for predicting no change", "least_change_taken_as_resolved": "17%"}}, "failed": {"refractive index": "an error in a change of 76%, against a bar of 3.5% and 18% for predicting no change"}}, "atoms_in_the_cell": {"H": 28, "Si": 89}, "density_g_per_cm3": 2.24, "youngs_modulus_gpa": 98.349, "mean_coordination": 3.978, "mean_bond_length_angstrom": 2.335, "formation_energy_ev_per_atom": 0.229, "pressure_gpa": 3.453, "bulk_modulus_gpa": 67.825, "shear_modulus_gpa": 39.079, "hse06_gap_between_levels_at_gamma_ev": 0.841, "failures": ["It gave no response to a field. Its ε∞ was very uneven or far too large, as a level in the gap can make it, and is left out."], "structure_from_the_learned_potential": {"cubic_cell_side_angstrom": 12.329, "positions_angstrom": {"H": [[5.991, 9.547, 7.625], [12.247, 1.585, 5.557], [11.383, 6.999, 12.049], [11.841, 1.134, 11.055], [7.846, 1.881, 9.739], [1.352, 0.217, 7.16], [10.743, 1.785, 9.787], [5.848, 3.192, 6.493], [3.578, 1.485, 8.34], [1.94, 2.764, 8.616], [7.902, 2.606, 7.26], [8.689, 5.373, 10.529], [9.062, 4.559, 6.812], [10.109, 7.399, 10.535], [3.231, 11.534, 7.192], [7.61, 9.54, 5.905], [5.827, 3.368, 8.634], [2.081, 4.682, 7.278], [10.095, 2.287, 11.531], [9.892, 5.467, 8.922], [11.162, 4.257, 10.489], [11.426, 5.419, 2.934], [0.634, 7.204, 7.974], [0.972, 3.191, 10.579], [4.738, 1.028, 6.413], [8.106, 3.833, 9.116], [9.823, 9.716, 10.047], [7.401, 5.793, 6.355]], "Si": [[9.12, 3.897, 3.881], [7.34, 1.81, 0.623], [2.154, 3.975, 11.028], [6.728, 4.05, 9.605], [5.656, 10.806, 12.114], [6.463, 1.814, 2.831], [3.473, 3.653, 2.22], [0.261, 8.082, 2.748], [9.409, 10.64, 0.101], [7.952, 10.617, 3.616], [0.634, 12.198, 8.421], [1.784, 6.954, 1.337], [6.067, 3.36, 11.733], [10.072, 10.248, 7.298], [0.404, 6.774, 9.382], [0.434, 0.207, 11.743], [2.494, 5.981, 9.987], [8.769, 5.172, 11.994], [4.923, 6.863, 0.764], [0.704, 7.526, 5.034], [6.032, 11.246, 4.711], [10.748, 6.712, 2.608], [7.273, 7.124, 3.878], [3.607, 6.883, 2.802], [9.711, 11.227, 2.275], [5.441, 3.806, 3.431], [1.856, 3.726, 3.922], [0.198, 8.967, 10.384], [11.113, 1.323, 8.429], [4.106, 11.9, 1.096], [6.336, 6.335, 9.328], [6.608, 8.689, 6.587], [10.485, 3.007, 2.239], [11.611, 3.378, 7.409], [10.225, 4.521, 5.892], [1.122, 12.143, 3.142], [3.752, 8.961, 8.843], [11.502, 10.741, 5.547], [1.125, 1.275, 1.352], [9.331, 2.992, 0.264], [8.27, 1.761, 4.296], [6.662, 5.272, 0.639], [0.401, 3.34, 2.135], [10.987, 6.734, 5.971], [9.256, 0.007, 7.917], [10.084, 6.867, 0.442], [5.812, 11.951, 8.918], [5.928, 0.169, 6.66], [4.357, 9.695, 4.9], [3.043, 7.405, 11.749], [2.424, 9.55, 10.743], [11.258, 4.946, 9.174], [9.659, 7.924, 7.481], [10.129, 0.941, 3.218], [7.399, 8.788, 2.336], [4.118, 5.895, 6.23], [3.956, 2.565, 11.231], [9.352, 8.352, 9.703], [3.562, 9.208, 2.755], [7.272, 5.063, 2.915], [1.586, 3.27, 7.27], [3.331, 1.718, 0.931], [7.913, 1.31, 6.533], [3.968, 0.877, 9.637], [7.818, 0.396, 9.704], [11.832, 0.485, 4.648], [5.404, 9.06, 1.34], [8.452, 8.529, 0.271], [2.521, 10.212, 0.915], [0.372, 10.241, 1.883], [2.982, 0.112, 4.56], [7.598, 6.814, 7.422], [2.385, 5.937, 4.643], [4.136, 6.651, 8.495], [0.961, 9.446, 6.361], [10.065, 9.761, 4.061], [12.144, 10.02, 8.334], [4.868, 0.18, 3.188], [9.52, 7.528, 4.356], [2.106, 11.929, 10.222], [2.778, 2.32, 5.516], [4.736, 3.692, 5.652], [3.137, 10.101, 6.831], [5.607, 9.886, 9.959], [7.187, 8.205, 10.527], [1.799, 4.693, 0.885], [7.655, 12.06, 11.914], [11.685, 10.471, 12.077], [5.295, 7.534, 5.039]]}}, "structure_relaxed_by_dft": {"cubic_cell_side_angstrom": 12.329, "positions_angstrom": {"H": [[6.117, 9.544, 7.756], [12.296, 1.588, 5.509], [11.381, 6.99, 12.028], [11.885, 1.2, 11.031], [7.877, 1.88, 9.742], [1.338, 0.192, 7.11], [10.72, 1.77, 9.774], [5.825, 3.138, 6.518], [3.637, 1.551, 8.298], [1.802, 2.549, 8.629], [7.927, 2.613, 7.279], [8.645, 5.409, 10.514], [9.054, 4.588, 6.803], [10.215, 7.697, 10.598], [3.311, 11.539, 7.289], [7.681, 9.533, 5.966], [5.783, 3.371, 8.67], [2.132, 4.564, 7.405], [10.043, 2.259, 11.487], [9.881, 5.523, 8.886], [11.148, 4.258, 10.473], [11.439, 5.381, 2.95], [0.658, 7.195, 7.954], [0.961, 3.233, 10.528], [4.733, 1.001, 6.373], [8.104, 3.804, 9.126], [9.654, 9.923, 9.901], [7.361, 5.766, 6.381]], "Si": [[9.125, 3.91, 3.867], [7.316, 1.794, 0.637], [2.165, 3.981, 10.991], [6.722, 4.046, 9.619], [5.611, 10.805, 12.112], [6.467, 1.786, 2.857], [3.474, 3.635, 2.225], [0.239, 8.061, 2.73], [9.394, 10.64, 0.076], [8.001, 10.667, 3.629], [0.618, 12.181, 8.375], [1.717, 6.932, 1.305], [6.052, 3.36, 11.756], [10.095, 10.246, 7.245], [0.415, 6.772, 9.371], [0.428, 0.221, 11.715], [2.509, 6.006, 10.0], [8.743, 5.179, 11.975], [4.946, 6.89, 0.807], [0.737, 7.547, 5.013], [6.063, 11.201, 4.736], [10.746, 6.659, 2.608], [7.256, 7.13, 3.905], [3.531, 6.889, 2.757], [9.746, 11.228, 2.245], [5.438, 3.778, 3.457], [1.849, 3.709, 3.925], [0.226, 8.964, 10.365], [11.095, 1.309, 8.411], [4.088, 11.912, 1.125], [6.347, 6.336, 9.353], [6.701, 8.69, 6.692], [10.47, 3.027, 2.197], [11.592, 3.378, 7.394], [10.226, 4.541, 5.885], [1.126, 12.097, 3.076], [3.749, 8.951, 8.825], [11.54, 10.76, 5.51], [1.102, 1.272, 1.337], [9.296, 2.985, 0.224], [8.295, 1.757, 4.301], [6.657, 5.271, 0.665], [0.386, 3.339, 2.123], [11.015, 6.753, 5.961], [9.251, 12.304, 7.905], [10.087, 6.844, 0.438], [5.807, 11.948, 8.909], [5.937, 0.168, 6.647], [4.37, 9.659, 4.891], [3.064, 7.429, 11.779], [2.441, 9.588, 10.742], [11.237, 4.966, 9.162], [9.69, 7.92, 7.509], [10.133, 0.959, 3.176], [7.414, 8.818, 2.388], [4.129, 5.862, 6.242], [3.956, 2.553, 11.213], [9.334, 8.475, 9.699], [3.552, 9.205, 2.762], [7.253, 5.065, 2.946], [1.564, 3.176, 7.305], [3.312, 1.72, 0.914], [7.917, 1.321, 6.536], [3.972, 0.895, 9.595], [7.809, 0.394, 9.701], [11.852, 0.497, 4.595], [5.428, 9.098, 1.373], [8.454, 8.514, 0.326], [2.433, 10.246, 1.007], [0.216, 10.219, 1.861], [2.96, 0.065, 4.565], [7.659, 6.755, 7.461], [2.403, 5.926, 4.63], [4.153, 6.642, 8.503], [1.002, 9.485, 6.337], [10.069, 9.749, 4.065], [12.149, 9.99, 8.3], [4.885, 0.134, 3.228], [9.525, 7.509, 4.338], [2.103, 11.944, 10.188], [2.746, 2.286, 5.514], [4.712, 3.642, 5.672], [3.179, 10.135, 6.811], [5.591, 9.881, 9.95], [7.192, 8.212, 10.572], [1.803, 4.67, 0.864], [7.62, 12.04, 11.911], [11.654, 10.471, 12.002], [5.353, 7.564, 5.191]]}}, "run_times": ["melt and quenches on learned NEPs in LAMMPS, and an anneal on PET-MAD-S 1.6, 6 runs (117 to 123 atoms): 2,938 to 3,148 s each on 4 vCPUs (Intel Xeon).", "r²SCAN+rVV10 relaxation in VASP, 6 runs (117 to 123 atoms): 213 to 451 s each on 16 vCPUs (AMD EPYC, Intel Xeon).", "r²SCAN response to a field in VASP (117 atoms): 637 s on 16 vCPUs (Intel Xeon).", "r²SCAN+rVV10 force constants in VASP (117 atoms): 491 s on 16 vCPUs (AMD EPYC).", "r²SCAN+rVV10 elastic constants in VASP, 6 runs (117 to 123 atoms): 428 to 1,049 s each on 16 vCPUs (AMD EPYC, Intel Xeon).", "HSE06 levels in VASP, 4 runs (117 atoms): 42 to 73 s each on 16 vCPUs (AMD EPYC, Intel Xeon).", "r²SCAN optical spectrum in VASP, 4 runs (117 atoms): 199 to 237 s each on 16 vCPUs (AMD EPYC, Intel Xeon).", "r²SCAN response to a field in VASP, with no result, 3 runs: 33 to 46 s each on 16 vCPUs (AMD EPYC, Intel Xeon)."]}